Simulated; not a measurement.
{"material": "amorphous SiO₂/largely crystalline HfO₂ with an oxide layer of 75% Dy and 25% Nb", "family": "dipole layers between amorphous silica and largely crystalline hafnia", "design": {"dopant": "Dy", "codopant": "Nb", "share": 25}, "added_cations_1e14_per_cm2": {"Dy": 5.44, "Nb": 1.81}, "method": "Learned potentials made this structure. NEP89 quenched the two films, and PET-MAD relaxed them, and then, with every mass set to 25 u, melted the middle of the stack at 5000 K, held it at 3200 K for 4.5 ps, cooled it to 1400 K in 9 ps and then to 100 K, and relaxed it. r²SCAN in our DFT code at 500 eV (PAW, Γ point, dipole correction) then relaxed it for up to 12 steps, towards 0.12 eV/Å. Atoms tagged 0 stayed where the potentials put them, and those tagged 2 moved as one body. The undoped stacks' and crystalline oxides' values were calculated beforehand in our DFT code, with the same PAW files. A threshold shift is the vacuum step of a blank, which is the same stack with a layer of HfO₂, less this stack's. The learned potential is poor for open 4f shells, so it melted Y in place of Dy, and only the DFT relaxation tells the two apart. There Dy is trivalent, with its 4f electrons held in the core, so their levels are left out of the gap.", "check_against_measurements": "This method missed its check: for six elements, differences between mean shifts were 0.32 V off, where 0.25 was allowed and predicting no change gives 0.44. That supports a large change's direction, and not its size. The other quantities are unchecked. Measured with Dy alone, in other stacks: about −0.25 V from a 1 nm cap, of which an unknown share reached the interface (Van Elshocht et al., Journal of Vacuum Science and Technology B 27, 209, 2009). No measured shift was compared for Nb.", "limits": "There is no silicon channel, gate metal or fixed charge, and the layer was put at the interface by hand. The potentials have no explicit long-range electrostatics. PET-MAD's energies favour large dipoles more than r²SCAN's do, so it probably exaggerates differences between layers. The slab's free faces can set its gap. The melt's height is fixed by an assumed volume for each oxide, which the added thickness mostly repeats.", "note": "This is one small glass. Its step scatters from glass to glass by 0.6 to 1.2 V, depending on the layer, so only the mean of many is a prediction. A state's shares are as our DFT code divides it among the atoms, and another division would give other shares.", "caution": "Some of these results are doubtful; see the notes after them.", "zero_of_the_shifts": "The blank only adds HfO₂ to HfO₂, which should shift nothing, yet its vacuum step lies 0.26 ± 0.05 V from that of the stack with no layer, for an unknown cause. So the zero of these shifts is unsure by about that much, and those from the blank were mostly more negative than the measured ones.", "threshold_shift_of_all_cells_V": {"mean": -0.32, "standard_error": 0.066, "cells": 128, "mean_from_the_stack_with_no_layer": -0.056}, "r2SCAN": {"vacuum_step_hafnia_less_silica_eV": -1.5, "slab_gap_eV": 4.003, "highest_filled_state_shares": {"O": 0.95, "Si": 0.0, "Hf": 0.05, "Dy": 0.0, "Nb": 0.0}, "lowest_empty_state_shares": {"O": 0.41, "Si": 0.0, "Hf": 0.24, "Dy": 0.03, "Nb": 0.32}, "threshold_shift_V": 0.085, "largest_force_left_eV_per_angstrom": 0.076, "dopants": {"Dy": {"effective_coordination_number": 5.21, "oxygen_bond_angstrom": 2.259, "share_of_its_oxygens_on_Si": 0.21, "share_of_its_oxygens_on_Hf": 0.67}, "Nb": {"effective_coordination_number": 4.4, "oxygen_bond_angstrom": 1.882, "share_of_its_oxygens_on_Si": 0.22, "share_of_its_oxygens_on_Hf": 0.44}}, "Si_O_Si_bridges": 44, "oxygens_on_one_Si": 8, "O_O_bonds": 0}, "structure_from_the_learned_potentials": {"cell_angstrom": [10.5, 10.5, 29.0], "elements": "O O O O O Si Si O Si Si Si O Si Si O O O Si O Si Si O O Si Si Si O O O O O Si O O O O O O O O Si O O O Si O O O O O O O O Si O O O Si Si O Si Si Si O Si O Si O O O O O Hf O O O Hf O Hf O O O O O O O Hf O O O Hf Hf O O O O Hf O O O O O O Hf Hf O Hf O Hf O O Hf O O Hf Hf O O Hf O Hf O Hf O Hf O Hf O O Hf O Hf O O Hf O O O O O O O Hf Hf O O O Dy O Dy Dy Nb O O Nb Dy O O O Dy O O O O O Dy", "tags": "1010110000001111001011010011000100110011101000010101110010110100101101102112222212121122122122212121111111122221112221122112111222121212212112111111111111111111111111", "positions_angstrom": [[10.401, 8.135, 11.202], [6.463, 9.793, 5.069], [8.527, 5.78, 12.346], [7.145, 3.904, 5.45], [6.591, 7.552, 12.136], [9.384, 0.794, 8.848], [5.062, 9.721, 5.907], [4.737, 3.018, 5.993], [2.286, 0.317, 5.987], [1.471, 7.931, 7.256], [6.609, 5.971, 8.342], [3.157, 4.156, 7.723], [2.012, 5.3, 11.769], [9.367, 4.571, 11.677], [1.22, 8.089, 8.846], [4.907, 3.15, 10.866], [5.326, 6.929, 7.968], [5.747, 4.28, 6.185], [1.929, 6.774, 12.395], [3.699, 2.698, 7.183], [0.738, 8.99, 10.093], [5.021, 2.693, 13.459], [3.79, 0.089, 5.351], [4.783, 3.84, 12.368], [8.681, 3.822, 6.018], [6.807, 9.943, 8.336], [10.186, 10.134, 9.63], [4.516, 8.342, 10.698], [4.597, 8.189, 5.798], [6.177, 4.528, 7.736], [0.676, 4.201, 8.362], [4.047, 2.103, 9.957], [8.748, 3.639, 7.638], [8.982, 10.395, 5.13], [0.48, 4.642, 12.119], [6.558, 6.338, 9.934], [1.889, 9.407, 6.698], [8.011, 6.479, 7.622], [9.79, 2.194, 9.548], [7.74, 0.695, 8.846], [2.152, 4.124, 9.031], [4.516, 2.015, 8.402], [10.46, 2.28, 13.946], [9.978, 0.842, 7.346], [9.97, 1.032, 5.73], [5.452, 10.163, 7.446], [8.366, 7.775, 5.307], [2.515, 2.732, 9.84], [2.732, 6.909, 7.004], [2.094, 9.554, 10.804], [0.962, 0.732, 5.123], [3.944, 9.854, 12.766], [4.156, 0.586, 10.51], [3.678, 9.674, 11.176], [9.45, 2.54, 5.371], [2.49, 1.681, 6.86], [7.275, 6.38, 14.584], [7.912, 9.303, 5.648], [6.073, 7.799, 10.594], [6.7, 8.986, 9.653], [9.066, 6.73, 6.362], [7.043, 6.184, 12.964], [4.341, 6.862, 6.658], [4.889, 5.607, 5.753], [8.877, 2.55, 13.715], [9.337, 5.275, 5.68], [9.739, 3.67, 8.897], [8.709, 3.182, 12.221], [0.046, 7.358, 6.692], [2.23, 5.303, 10.145], [9.228, 4.657, 10.072], [7.828, 9.237, 7.282], [9.55, 9.415, 22.391], [3.961, 0.82, 17.857], [2.388, 4.896, 15.272], [0.163, 0.665, 22.111], [6.882, 7.664, 23.482], [5.73, 2.415, 23.921], [4.291, 2.413, 22.401], [2.922, 9.406, 23.864], [9.272, 9.464, 20.224], [0.478, 5.915, 23.927], [10.273, 9.386, 16.48], [5.731, 5.918, 23.921], [3.134, 7.821, 15.42], [9.205, 2.428, 20.254], [6.882, 4.165, 23.487], [2.921, 5.91, 23.875], [4.902, 5.808, 16.687], [0.164, 4.163, 22.114], [9.548, 2.415, 22.394], [2.558, 7.422, 19.781], [2.885, 0.663, 21.916], [5.411, 4.163, 22.105], [2.922, 2.405, 23.88], [5.07, 10.063, 15.515], [9.549, 5.915, 22.39], [3.336, 3.445, 17.894], [0.479, 2.412, 23.931], [1.999, 6.373, 17.818], [6.139, 4.361, 18.449], [4.034, 2.652, 20.227], [6.968, 7.418, 17.852], [5.468, 6.294, 18.673], [2.341, 1.774, 17.133], [6.721, 9.308, 19.747], [10.456, 5.642, 18.589], [5.412, 7.661, 22.096], [4.293, 5.911, 22.4], [2.888, 7.651, 21.915], [8.169, 2.419, 23.859], [8.048, 7.726, 19.729], [0.874, 3.774, 19.063], [4.008, 5.746, 20.119], [1.63, 7.66, 23.5], [1.629, 4.16, 23.507], [8.138, 4.165, 21.902], [1.378, 5.911, 20.16], [3.319, 9.639, 14.602], [8.138, 0.669, 21.902], [6.879, 0.666, 23.484], [9.215, 5.803, 20.194], [10.48, 9.63, 18.481], [8.169, 9.416, 23.852], [2.723, 4.12, 19.806], [4.209, 7.925, 18.652], [7.709, 0.62, 19.797], [2.886, 4.153, 21.923], [0.48, 9.413, 23.928], [4.295, 9.411, 22.393], [5.925, 2.81, 16.38], [1.631, 0.661, 23.502], [1.093, 0.967, 18.422], [0.166, 7.666, 22.106], [7.672, 4.172, 19.9], [5.731, 9.415, 23.914], [8.17, 5.919, 23.854], [6.5, 0.828, 18.129], [8.14, 7.663, 21.899], [6.654, 2.404, 20.026], [6.77, 6.114, 20.175], [5.409, 0.665, 22.099], [10.047, 2.414, 18.359], [5.232, 2.407, 18.43], [3.25, 4.466, 12.423], [8.472, 3.709, 14.807], [9.042, 0.652, 18.254], [0.26, 4.347, 15.009], [1.419, 9.314, 13.695], [6.035, 1.421, 14.774], [7.064, 4.618, 16.242], [3.106, 6.181, 16.288], [0.541, 2.74, 16.576], [9.414, 8.827, 13.914], [0.383, 7.885, 13.044], [10.448, 0.162, 14.718], [9.9, 5.656, 16.611], [1.591, 9.014, 19.415], [5.898, 5.034, 12.64], [5.385, 9.581, 17.735], [8.123, 1.17, 14.086], [9.661, 7.644, 18.394], [2.26, 0.636, 15.453], [0.033, 6.548, 14.32], [8.768, 4.064, 18.171], [9.126, 7.533, 15.777]]}, "structure_after_r2SCAN": {"cell_angstrom": [10.5, 10.5, 29.0], "elements": "O O O O O Si Si O Si Si Si O Si Si O O O Si O Si Si O O Si Si Si O O O O O Si O O O O O O O O Si O O O Si O O O O O O O O Si O O O Si Si O Si Si Si O Si O Si O O O O O Hf O O O Hf O Hf O O O O O O O Hf O O O Hf Hf O O O O Hf O O O O O O Hf Hf O Hf O Hf O O Hf O O Hf Hf O O Hf O Hf O Hf O Hf O Hf O O Hf O Hf O O Hf O O O O O O O Hf Hf O O O Dy O Dy Dy Nb O O Nb Dy O O O Dy O O O O O Dy", "tags": "1010110000001111001011010011000100110011101000010101110010110100101101102112222212121122122122212121111111122221112221122112111222121212212112111111111111111111111111", "positions_angstrom": [[10.329, 8.058, 11.091], [6.463, 9.793, 5.069], [8.437, 5.779, 12.291], [7.145, 3.904, 5.45], [6.495, 7.552, 12.113], [9.375, 0.806, 8.843], [5.062, 9.721, 5.907], [4.737, 3.018, 5.993], [2.286, 0.317, 5.987], [1.471, 7.931, 7.256], [6.609, 5.971, 8.342], [3.157, 4.156, 7.723], [1.944, 5.294, 11.75], [9.284, 4.576, 11.616], [1.217, 8.076, 8.834], [4.854, 3.143, 10.842], [5.326, 6.929, 7.968], [5.747, 4.28, 6.185], [1.867, 6.768, 12.362], [3.699, 2.698, 7.183], [0.693, 8.969, 10.056], [4.906, 2.669, 13.414], [3.79, 0.089, 5.351], [4.695, 3.826, 12.335], [8.681, 3.822, 6.018], [6.807, 9.943, 8.336], [10.158, 10.134, 9.622], [4.461, 8.331, 10.613], [4.597, 8.189, 5.798], [6.177, 4.528, 7.736], [0.676, 4.201, 8.362], [4.007, 2.085, 9.939], [8.748, 3.639, 7.638], [8.982, 10.395, 5.13], [0.392, 4.642, 12.088], [6.544, 6.341, 9.929], [1.889, 9.407, 6.698], [8.011, 6.479, 7.622], [9.791, 2.204, 9.547], [7.733, 0.703, 8.841], [2.147, 4.115, 9.022], [4.516, 2.015, 8.402], [10.321, 2.267, 13.799], [9.978, 0.842, 7.346], [9.97, 1.032, 5.73], [5.452, 10.163, 7.446], [8.366, 7.775, 5.307], [2.479, 2.708, 9.81], [2.732, 6.909, 7.004], [2.034, 9.538, 10.778], [0.962, 0.732, 5.123], [3.89, 9.816, 12.7], [4.106, 0.564, 10.465], [3.621, 9.65, 11.115], [9.45, 2.54, 5.371], [2.49, 1.681, 6.86], [7.181, 6.366, 14.517], [7.912, 9.303, 5.648], [6.022, 7.799, 10.558], [6.687, 8.991, 9.654], [9.066, 6.73, 6.362], [6.948, 6.173, 12.906], [4.341, 6.862, 6.658], [4.889, 5.607, 5.753], [8.736, 2.507, 13.576], [9.337, 5.275, 5.68], [9.74, 3.675, 8.885], [8.59, 3.186, 12.099], [0.046, 7.358, 6.692], [2.203, 5.293, 10.134], [9.2, 4.696, 10.015], [7.828, 9.237, 7.282], [9.324, 9.416, 22.185], [3.761, 0.809, 17.701], [2.217, 4.861, 15.095], [-0.063, 0.666, 21.906], [6.655, 7.665, 23.276], [5.504, 2.416, 23.715], [4.065, 2.414, 22.196], [2.696, 9.407, 23.658], [9.062, 9.461, 20.018], [0.252, 5.916, 23.721], [10.128, 9.385, 16.305], [5.505, 5.919, 23.715], [2.961, 7.802, 15.302], [8.996, 2.418, 20.047], [6.656, 4.166, 23.281], [2.695, 5.91, 23.669], [4.724, 5.781, 16.5], [-0.063, 4.164, 21.909], [9.321, 2.416, 22.188], [2.353, 7.411, 19.588], [2.659, 0.664, 21.71], [5.184, 4.164, 21.899], [2.696, 2.406, 23.674], [4.927, 10.041, 15.4], [9.323, 5.916, 22.184], [3.14, 3.448, 17.7], [0.252, 2.413, 23.725], [1.801, 6.324, 17.648], [5.927, 4.36, 18.28], [3.812, 2.65, 20.03], [6.752, 7.433, 17.679], [5.262, 6.292, 18.485], [2.155, 1.763, 16.965], [6.506, 9.314, 19.576], [10.26, 5.641, 18.409], [5.186, 7.662, 21.89], [4.067, 5.912, 22.195], [2.662, 7.652, 21.71], [7.943, 2.42, 23.653], [7.829, 7.729, 19.525], [0.656, 3.766, 18.882], [3.797, 5.739, 19.924], [1.404, 7.661, 23.295], [1.402, 4.161, 23.301], [7.912, 4.166, 21.696], [1.161, 5.915, 19.981], [3.181, 9.613, 14.496], [7.912, 0.67, 21.696], [6.653, 0.666, 23.279], [8.998, 5.797, 19.989], [10.279, 9.635, 18.29], [7.943, 9.416, 23.646], [2.511, 4.122, 19.606], [3.993, 7.909, 18.462], [7.508, 0.625, 19.596], [2.66, 4.154, 21.717], [0.253, 9.414, 23.722], [4.069, 9.412, 22.187], [5.779, 2.797, 16.242], [1.404, 0.662, 23.297], [0.889, 0.965, 18.24], [-0.06, 7.666, 21.901], [7.454, 4.167, 19.705], [5.504, 9.416, 23.709], [7.944, 5.92, 23.648], [6.302, 0.822, 17.946], [7.914, 7.664, 21.694], [6.442, 2.4, 19.848], [6.555, 6.122, 19.986], [5.182, 0.666, 21.894], [9.842, 2.407, 18.15], [5.035, 2.404, 18.253], [3.166, 4.44, 12.398], [8.294, 3.634, 14.68], [8.833, 0.651, 18.038], [0.093, 4.331, 14.844], [1.305, 9.299, 13.56], [5.941, 1.369, 14.677], [6.932, 4.604, 16.123], [2.924, 6.138, 16.123], [0.369, 2.738, 16.4], [9.29, 8.802, 13.764], [0.264, 7.859, 12.946], [10.327, 0.147, 14.547], [9.699, 5.607, 16.446], [1.378, 8.991, 19.206], [5.809, 5.02, 12.603], [5.175, 9.571, 17.582], [8.008, 1.108, 13.921], [9.441, 7.636, 18.171], [2.096, 0.612, 15.306], [-0.068, 6.55, 14.24], [8.527, 4.028, 17.961], [8.971, 7.517, 15.646]]}, "notes_on_the_results": {"known_limit": "Where our DFT code holds a lanthanide's 4f shell in the core, it uses pslibrary's PAW files with an added f projector. That projector was set by agreement with VASP, so a repeat in VASP isn't wholly independent. "}, "run_times": ["melt and quench of 2 cells with the learned potential PET-MAD, 64 runs (166 atoms): 2,020 to 5,031 s each on 4 vCPUs (AMD EPYC, Intel Xeon).", "r²SCAN relaxation in our DFT code, 128 runs (166 atoms): 117 to 952 s each on 16 vCPUs (AMD EPYC, Intel Xeon).", "HSE06 single point in our DFT code, 4 runs (166 atoms): 514 to 1,185 s each on 16 vCPUs (AMD EPYC, Intel Xeon)."]}